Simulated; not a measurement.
{"formula": "La2Rh4CuSb3", "space_group": "P-4m2", "property": "Mössbauer parameters", "of": {"nucleus": "121Sb"}, "method": {"name": "r²SCAN", "program": "dft", "known_error": "In our tests its isomer shifts missed 16 measured ones by 0.5 mm/s on average, and its quadrupole couplings missed 83 measured ones of various elements, three of them Sb's, by 10% in the median."}, "notes": ["The parameters are for atoms at rest. Velocities are for the γ ray of 37.13 keV. The coupling is eQVzz, for the ground level's tabulated quadrupole moment Q of −543 mb (Stone, IAEA, INDC(NDS)-0833, 2021). A site's number counts its element's sites in the structure's order.", "The isomer shift is against InSb, from the density at the nucleus by a straight line that is fitted to the measured shifts of 16 sites. In our tests that line put InSb itself at +0.47 mm/s, and not at zero. How well it ranks similar crystals hasn't been tested.", "Spin–orbit coupling is left out, which can move the gradients at and beside Sb. In our tests it moved some heavy elements' by next to nothing, and Bi's in Bi₂Se₃ by over half."], "structure": {"cell": {"a": 4.389, "c": 10.738}, "sites": [["La", "2g", 0, 0.5, 0.2629], ["Rh", "1a", 0, 0, 0], ["Rh", "1b", 0.5, 0.5, 0], ["Rh", "2g", 0, 0.5, 0.6263], ["Cu", "1c", 0.5, 0.5, 0.5], ["Sb", "1d", 0, 0, 0.5], ["Sb", "2g", 0, 0.5, 0.8643]], "relaxed_in": "r²SCAN", "starting_structure": "a calculated one from the Alexandria database"}, "values": {"sites": {"Sb1": {"isomer_shift_mm_per_s": 2.04, "quadrupole_coupling_mm_per_s": 1.23, "Vzz_1e21_V_per_m2": -2.81, "asymmetry": 0, "Vzz_axis": "along c"}, "Sb2": {"isomer_shift_mm_per_s": 2.11, "quadrupole_coupling_mm_per_s": 3.0, "Vzz_1e21_V_per_m2": -6.85, "asymmetry": 0.36, "Vzz_axis": "along c (towards a neighbouring Rh)"}}, "mean_isomer_shift_mm_per_s": 2.08}, "ground_state": {"method": "r²SCAN", "program": "dft", "energy_above_hull_meV_per_atom": 0, "magnetic_order": "none"}, "notes_on_the_results": {"notes": ["By Löwdin's projections, Sb1's valence shell holds 1.49 s and 3.58 p electrons, of which the p orbital along the axis of Vzz holds 1.17 electrons, and the two across it 1.20 each on average; Sb2's valence shell holds 1.49 s and 3.42 p electrons, of which the p orbital along the axis of Vzz holds 1.15 electrons, and the two across it 1.14 each on average. These counts move charge from anions to cations, so they compare only between sites with like neighbours, and to about 0.03 electron. In our tests an imbalance of under 0.2 electron followed the gradient poorly. In a few test crystals an s electron was worth about −19 mm/s of shift, and a p electron +1."]}, "run_times": {"this_property": ["r²SCAN single point with electric field gradients, 2 runs (10 atoms): 26 s (968 k-points) and 42 s (1,960 k-points) on 16 vCPUs (AMD EPYC).", "r²SCAN single point (10 atoms, 432 k-points): 63 s on 4 vCPUs (AMD EPYC).", "Together these used 22 vCPU-minutes."]}}